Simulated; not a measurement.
{"formula": "Sr2ScP2", "space_group": "Ibam", "property": "relaxed structure and formation energy", "method": {"name": "r²SCAN+rVV10", "program": "dft"}, "notes": ["A learned potential took the relaxation's first steps, and DFT finished it. No distortion of lower symmetry was looked for, except any that an order of spins or orbitals brings, so the crystal may be unstable against one.", "The hull is built from a list of measured and predicted phases of these elements, in the same method. Most of those were relaxed by a learned potential and then loosely by DFT, which in a few left the potential's cell as it was.", "In our tests the cohesive energies of 22 transition metals missed by 0.4 eV per atom on average, and a compound carries its elements' errors in proportion.", "The states at the Fermi level are averaged over about 0.1 eV.", "Our list of phases has no other structure of this formula, so none was compared.", "r²SCAN+rVV10 can give a metal moments that are too large, or that the real one lacks, and can choose the wrong order."], "structure": {"cell": {"a": 7.147, "b": 12.171, "c": 6.272}, "sites": [["Sr", "8j", 0.1544, 0.3518, 0], ["Sc", "4a", 0, 0, 0.25], ["P", "8j", 0.2289, 0.1076, 0]], "relaxed_in": "r²SCAN+rVV10", "before_relaxation": {"source": "a calculated one from the Alexandria database", "space_group": "Ibam", "cell": {"a": 7.224, "b": 12.099, "c": 6.332}, "sites": [["Sr", "8j", 0.1509, 0.351, 0], ["Sc", "4a", 0, 0, 0.25], ["P", "8j", 0.2287, 0.1051, 0]]}}, "values": {"formation_energy_eV_per_atom": -1.25, "energy_above_hull_meV_per_atom": 93, "cohesive_energy_eV_per_atom": 4.29, "band_gap_eV": 0.0, "states_at_fermi_level_per_eV_per_atom": 0.29, "unenhanced_sommerfeld_coefficient_mJ_per_K2_per_mol_of_atoms": 0.69, "density_g_per_cm3": 3.44, "volume_Å3_per_atom": 27.28, "magnetic_order": "antiferromagnetic", "kind_of_order_is_decided_in_this_method": true, "net_moment_μB_per_formula_unit": 0.0, "dimensions_of_bonding": 3, "is_polar": false, "nearest_neighbours_Å": {"Sc–P": 2.62, "Sr–P": 3.02}, "neighbours": {"Sr": "5 P at 3.02 to 3.28 Å [SrP₅ square pyramid]", "Sc": "4 P at 2.62 Å and 2 Sc at 3.14 Å [ScP₄ tetrahedron, angles 103 to 120°]", "P": "2 Sc at 2.62 Å (74° apart) and 5 Sr at 3.02 to 3.28 Å"}, "shortest_distances_of_other_pairs_Å": {"Sr–Sc": 3.44, "Sr–Sr": 3.83}, "lowest_mixture_of_other_formulas": [{"formula": "Sr5P3", "space_group": "P6_3/mcm", "share_of_atoms": 0.4, "formation_energy_eV_per_atom": -1.217, "structure_is_by_analogy": true}, {"formula": "Sr3ScP3", "space_group": "Pnma", "share_of_atoms": 0.35, "formation_energy_eV_per_atom": -1.416, "structure_is_by_analogy": true}, {"formula": "Sc3P2", "space_group": "Pnma", "share_of_atoms": 0.25, "formation_energy_eV_per_atom": -1.442, "structure_is_from": "the Materials Project"}], "energy_above_that_mixture_meV_per_atom": 93}, "notes_on_the_results": {"notes": ["Through its 5 P, Sr shares edges with 7 Sr and 2 Sc, and corners with 6 Sr (Sr–P–Sr 91 to 175°) and 6 Sc. Through its 4 P, Sc shares edges with 4 Sr and 2 Sc, and corners with 12 Sr.", "The formation energy is relative to fcc Sr (ferromagnetic in r²SCAN+rVV10, unlike the real metal; the moments lower that metal by about 8 meV per Sr atom), hcp Sc (ferromagnetic in r²SCAN+rVV10, unlike the real metal; the moments lower that metal by about 40 meV per Sc atom) and black P (measured enthalpies usually start from red P or else from white P, which lies higher).", "It has no gap, as the valence and conduction bands overlap, by at least 0.36 eV."], "on_the_method": {"known_error": "On compounds with a large volume per atom in our tests, it missed measured formation enthalpies by 0.06 eV per atom and volumes by 1.7% on average. Its competing phases and elements may have used any of our builds. Put on one zero, their energies agreed within 0.13 meV per atom in nine of ten, but about one magnetic run in fifty ended in another state."}}, "run_times": {"relaxation_and_ground_state": ["The learned potential PET-MAD, first guess at the structure, which DFT may not use (10 atoms): 15 s on 4 vCPUs (AMD EPYC).", "r²SCAN+rVV10 single point, 2 runs (10 atoms): 12 s (32 k-points, spin-polarised) and 15 s (200 k-points, light settings) on 4 vCPUs (AMD EPYC).", "r²SCAN+rVV10 single point, 13 runs (spin-polarised): from 8 s (10 atoms, 200 k-points, light settings) to 30 s (40 atoms, 60 k-points, light settings) on 16 vCPUs (AMD EPYC), summing to 3.5 min.", "r²SCAN+rVV10 relaxation (10 atoms, 135 k-points, spin-polarised, 5 steps): 15 s on 16 vCPUs (AMD EPYC).", "r²SCAN+rVV10 single point (10 atoms, 200 k-points, spin-polarised, light settings): 40 s on 16 vCPUs (AMD EPYC).", "r²SCAN+rVV10 single point with band energies, 3 runs (20 atoms, 160 k-points, spin-polarised): from 25 s (bands at 10 k-points) to 39 s (bands at 107 k-points) on 16 vCPUs (AMD EPYC), summing to 93 s.", "Together these used 98 vCPU-minutes."]}}